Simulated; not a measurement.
{"formula": "GaTaO4", "space_group": "I4_1md", "property": "Seebeck coefficient against doping and temperature", "of": {"carriers": "electrons"}, "method": {"name": "Boltzmann equation at a constant relaxation time, on r²SCAN's bands with spin–orbit coupling", "program": "The DFT code and BoltzTraP2 26.3.1", "known_error": "In our only tests with gaps over 1 eV in r²SCAN, on three oxides and TiCoSb, whose gaps reach 2.2 eV, it fell short of all 14 measured coefficients, typically by a third."}, "notes": ["BoltzTraP2 interpolated the bands from 69 k-points that symmetry leaves distinct, and misses further points near the edges by about 1 meV.", "Each mass is that of one parabolic band with as many electrons and the same conductivity or Seebeck coefficient.", "The values without an axis are for grains of all orientations side by side.", "While one sign of carrier conducts, the coefficient depends on how the relaxation time changes with energy, and not on its length. The second set of values has scattering in proportion to the density of states, which in doped crystals missed measurements by more, nearly always falling short, and sometimes had the wrong sign.", "The highest power factor is sought among the dopings of 10¹⁷ to 10²¹ per cm³ that give the coefficient the carriers' own sign, and leave the Fermi level within 0.5 eV of the gap.", "Doping only moves the Fermi level in the static crystal's bands, which is crude at 10²¹ per cm³. Phonon drag and polarons are left out, and whether the crystal can be so doped or so heated isn't calculated.", "The remaining notes are on the crystal's structure and ground state.", "The gap in r²SCAN is typically 20 to 30% too narrow, by our tests."], "caution": "The crystal's structure or ground state is in some doubt; see the notes after the results.", "values": {"net_doping_per_cm3": [1e+18, 1e+19, 1e+20, 1e+21], "seebeck_coefficient_microvolt_per_K": {"300 K": [-505, -309, -131, -34], "600 K": [-595, -397, -207, -67], "900 K": [-648, -450, -257, -95]}, "seebeck_coefficient_with_scattering_by_density_of_states_microvolt_per_K": {"300 K": [-460, -264, -95, -16], "600 K": [-545, -348, -161, -34], "900 K": [-595, -397, -205, -52]}, "seebeck_coefficient_by_axis_microvolt_per_K": {"a": {"300 K": [-510, -314, -133, -34], "600 K": [-597, -399, -208, -66], "900 K": [-648, -450, -256, -93]}, "c": {"300 K": [-502, -306, -129, -35], "600 K": [-593, -396, -206, -68], "900 K": [-648, -450, -257, -97]}}, "conductivity_over_relaxation_time_1e18_per_ohm_m_s": {"300 K": [0.028, 0.28, 2.8, 25], "600 K": [0.027, 0.27, 2.7, 24], "900 K": [0.026, 0.26, 2.6, 24]}, "conductivity_over_relaxation_time_by_axis_1e18_per_ohm_m_s": {"a": {"300 K": [0.016, 0.16, 1.7, 15], "600 K": [0.016, 0.16, 1.6, 15], "900 K": [0.016, 0.16, 1.6, 14]}, "c": {"300 K": [0.051, 0.51, 5.0, 45], "600 K": [0.049, 0.49, 4.9, 44], "900 K": [0.048, 0.48, 4.7, 43]}}, "fermi_level_above_the_conduction_band_bottom_eV": {"300 K": [-0.09, -0.03, 0.06, 0.31], "600 K": [-0.23, -0.11, 0.03, 0.3], "900 K": [-0.39, -0.21, -0.02, 0.29]}, "conductivity_mass_in_electron_masses": {"300 K": [1.0, 1.0, 1.0, 1.1], "600 K": [1.0, 1.0, 1.0, 1.2], "900 K": [1.1, 1.1, 1.1, 1.2]}, "seebeck_mass_in_electron_masses": {"300 K": [1.1, 1.1, 1.1, 1.1], "600 K": [1.1, 1.1, 1.1, 1.1], "900 K": [1.1, 1.1, 1.1, 1.1]}, "highest_power_factor_over_relaxation_time_1e10_W_per_m_K2_s": {"300 K": 4.8, "600 K": 13, "900 K": 23}, "doping_at_that_power_factor_per_cm3": {"300 K": 1e+20, "600 K": 3e+20, "900 K": 5e+20}, "seebeck_coefficient_at_that_power_factor_microvolt_per_K": {"300 K": -128, "600 K": -136, "900 K": -139}, "gap_of_these_bands_eV": 2.92}, "structure": {"cell": {"a": 6.56, "c": 6.051}, "sites": [["Ga", "4a", 0, 0, 0], ["Ta", "4a", 0, 0, 0.49], ["O", "8b", 0, 0.1956, 0.7513], ["O", "8b", 0, 0.2006, 0.2571]], "relaxed_in": "r²SCAN", "starting_structure": "a calculated one from the Alexandria database"}, "ground_state": {"method": "r²SCAN", "program": "dft", "energy_above_hull_meV_per_atom": 40, "magnetic_order": "none"}, "notes_on_the_results": {"notes": ["The bands have a gap of 2.92 eV, against a gap of 2.94 eV without spin–orbit coupling.", "Within 0.3 eV of their bottom, the conduction bands have minima at Γ (one valley).", "The remaining notes are on the crystal's structure and ground state.", "The crystal lies 40 meV per atom above another structure of this formula, one built by analogy with a form of InTaO₄, in space group P2/c."]}, "run_times": {"this_property": ["r²SCAN+SOC single point with band energies, 2 runs (12 atoms, 4×4×4 k-mesh): 16 s (bands at 50 k-points) and 20 s (bands at 40 k-points) on 16 vCPUs (Intel Xeon).", "r²SCAN+SOC single point with band energies (12 atoms, 4×4×4 k-mesh, bands at 3 k-points): 22 s on 4 vCPUs (Intel Xeon).", "BoltzTraP2, band interpolation and Boltzmann transport (12 atoms, 18 bands, 69 irreducible k-points): 22 s on 4 vCPUs (Intel Xeon).", "BoltzTraP2, band interpolation and search for valleys (12 atoms, 18 bands, 69 irreducible k-points): 4 s on 4 vCPUs (Intel Xeon).", "Together these used 13 vCPU-minutes."]}}